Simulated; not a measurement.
{"material": "ZrIr₃ on AlGaAs₂(001)", "family": "metallic compounds on III–V and II–VI semiconductors", "design": {"semiconductor": "AlGaAs2", "face": "(001)", "contact": "ZrIr3"}, "name": "ZrIr₃ on AlGaAs₂(001)", "semiconductor": "AlGaAs2", "semiconductor_face": "(001)", "contact": "ZrIr3", "contact_structure": "relaxed from COD 1523584", "contact_space_group": "Pm-3m", "spin": "none, so any magnetic order is left out", "terminating_element": null, "segregated_element": null, "method": "Periodic cells of alternating semiconductor and contact, each with two interfaces and its own orientation of the contact, which takes the strain. The learned potential PET-MAD chose each cell's endings and arrangement. Our DFT code then relaxed all but the semiconductor's middle in r²SCAN (PAW, 480 eV). A barrier joins r²SCAN's Fermi level to the bulk's HSE06 band edges through the electrostatic potential in that middle, with spin–orbit coupling in the valence edge. It and the interface energy are means of the cell's two interfaces. The interface energy is against the bulk semiconductor and the strained contact, whose strain energy is the learned potential's, at the chemical potentials given, which are in the middle of any range that is left free, and against the pure element for any added atoms. That with no reservoir has each cell at the potentials that favour it least, of those that the two crystals allow with the difference between the two mixed elements held as given. A relaxation has settled once its forces are under 0.12 eV/Å and the next step promises under 0.03 eV, or once they are under 0.35 eV/Å and two steps have gained under 0.03 eV.", "check_against_measurements": {"summary": "This method failed its comparison with measurements on such contacts. Against 47 published barriers of cleanly laid contacts on III–V crystals, nearly all pure metals and two on an antimony-covered face, it was 0.30 eV off (root mean square), and 0.19 eV too low on average. The difference between two contacts on one crystal was 0.22 eV off, which is worse than the 0.17 eV of predicting none, though the difference between two semiconductors under one metal did beat that. These compounds, the ordered alloys and interface energies are unchecked. So these values are this method's, and aren't known to be a real contact's.", "properties": {}}, "notes": ["with one cell, the barrier is that of the arrangement found, and another search could give a different one", "arsenic's chemical potential is against its layers as r²SCAN relaxed them, which lie much further apart than in grey arsenic", "every interface is clean and at 0 K; the search lets the outer 3 to 4 Å of each crystal mix, which for a reactive metal can take up most or all of the contact, as that may be only 11 Å thick", "the search is short and can miss the lowest arrangement, and the barriers have no image lowering or band bending", "the k-mesh is shifted to leave out the zone's centre, so states at a band's very edge aren't sampled; a negative barrier means that the Fermi level lies in the band, and its size is rough", "VASP supplied the band edges' small steps from the k-mesh to the true extrema, and the spin–orbit shift", "the two mixed elements' chemical potentials differ as the energies of formation of AlAs and GaAs do, or as nearly as the contact allows", "AlGaAs₂ is an ordered crystal, which stands for the alloy with equal parts", "a parent compound's calculated gap is 0.2 to 0.4 eV too narrow, so this crystal's is probably narrower than the real alloy's"], "caution": "Some of these results are doubtful; see the notes after them.", "electron_barrier_eV": 0.44, "hole_barrier_eV": 1.29, "hse06_band_gap_eV": 1.74, "interface_energy_J_per_m2": 0.34, "interface_energy_with_no_reservoir_J_per_m2": 1.11, "values_are": "means over the cells", "cells_without_a_result": 0, "barrier_standard_error_eV": 0.14, "barrier_standard_error_is": "from the 0.14 eV by which such a contact's cells usually scatter", "chemical_potentials_against_the_elements_eV": {"Al": -0.79, "Ga": -0.45, "As": -0.45, "Zr": -1.61, "Ir": -0.54}, "cells": [{"contact_face": "(100)", "contact_strains_percent": [1.5, 1.5], "area_angstrom2": 64.5, "formula": "Al16As36Ga17Ir39Zr16", "electron_barrier_eV": 0.44, "hole_barrier_eV": 1.29, "interface_energy_J_per_m2": 0.34, "k_mesh": [4, 4, 1], "largest_force_eV_per_angstrom": 0.015, "relaxation_settled": true, "thickest_mixed_layer_angstrom": 0.6, "contact_atoms": 55, "contact_atoms_over_3.6_angstrom_from_the_semiconductors": 35, "structure_from_the_learned_potential": {"lattice_angstrom": [[8.029, 0.0, 0.0], [0.0, 8.029, 0.0], [-2.018, 1.987, 38.181]], "species": ["Ir", "Ir", "Ir", "Ir", "Ir", "Ir", "Ir", "Ir", "Zr", "Zr", "Zr", "Zr", "Ir", "Ir", "Ir", "Ir", "As", "As", "As", "As", "Al", "Al", "Al", "Al", "As", "As", "As", "As", "Ga", "Ga", "Ga", "Ga", "As", "As", "As", "As", "Al", "Al", "Al", "Al", "As", "As", "As", "As", "Ga", "Ga", "Ga", "Ga", "As", "As", "As", "As", "Al", "Al", "Al", "Al", "As", "As", "As", "As", "Ga", "Ga", "Ga", "Ga", "As", "As", "As", "As", "Al", "Al", "Al", "Al", "As", "As", "As", "As", "Ga", "Ga", "Ga", "Ga", "As", "As", "As", "As", "Ir", "Ir", "Ir", "Zr", "Zr", "Zr", "Zr", "Ga", "Ir", "Ir", "Ir", "Ir", "Ir", "Ir", "Ir", "Ir", "Zr", "Zr", "Zr", "Zr", "Ir", "Ir", "Ir", "Ir", "Ir", "Ir", "Ir", "Ir", "Ir", "Ir", "Ir", "Ir", "Zr", "Zr", "Zr", "Zr", "Ir", "Ir", "Ir", "Ir"], "cartesian_positions_angstrom": [[0.006, 6.031, -15.157], [4.021, 2.016, -15.156], [4.021, 6.032, -15.155], [0.006, 2.017, -15.156], [6.029, 4.023, -15.126], [2.014, 4.023, -15.126], [6.029, 0.008, -15.125], [2.015, 8.037, -15.125], [2.014, 6.03, -13.309], [2.015, 2.016, -13.309], [6.03, 6.031, -13.309], [6.03, 2.016, -13.309], [0.006, 4.021, -13.17], [4.021, 8.036, -13.17], [0.006, 0.007, -13.171], [4.021, 4.021, -13.171], [2.012, 8.037, -11.427], [2.012, 4.022, -11.427], [6.026, 4.022, -11.427], [6.026, 8.037, -11.427], [6.026, 2.014, -9.917], [2.011, 2.014, -9.917], [6.026, 6.029, -9.917], [2.011, 6.029, -9.917], [0.004, 2.012, -8.53], [4.019, 2.012, -8.53], [0.004, 6.027, -8.53], [4.019, 6.027, -8.53], [0.002, 8.034, -7.086], [0.002, 4.02, -7.086], [4.017, 8.034, -7.085], [4.017, 4.02, -7.086], [6.024, 0.0, -5.679], [6.024, 4.015, -5.679], [2.01, 0.0, -5.679], [2.01, 4.015, -5.679], [6.022, 6.022, -4.256], [6.022, 2.007, -4.256], [2.007, 6.022, -4.256], [2.007, 2.007, -4.256], [0.0, 6.022, -2.844], [0.0, 2.007, -2.844], [4.015, 6.022, -2.844], [4.015, 2.007, -2.844], [0.0, 0.0, -1.422], [0.0, 4.015, -1.422], [4.015, 0.0, -1.422], [4.015, 4.015, -1.422], [6.022, 0.0, 0.0], [6.022, 4.015, 0.0], [2.007, 0.0, 0.0], [2.007, 4.015, 0.0], [6.022, 6.022, 1.411], [6.022, 2.007, 1.411], [2.007, 6.022, 1.411], [2.007, 2.007, 1.411], [0.0, 6.022, 2.822], [0.0, 2.007, 2.822], [4.015, 6.022, 2.822], [4.015, 2.007, 2.822], [0.0, 0.0, 4.245], [0.0, 4.015, 4.245], [4.015, 0.0, 4.245], [4.015, 4.015, 4.245], [6.022, -0.016, 5.682], [6.022, 4.022, 5.682], [2.008, -0.004, 5.687], [2.008, 4.009, 5.686], [6.02, 2.004, 7.047], [2.005, 2.003, 7.083], [2.006, 6.017, 7.081], [6.02, 6.018, 7.098], [8.006, 2.0, 8.49], [4.032, 1.999, 8.49], [0.008, 6.014, 8.538], [4.002, 6.012, 8.538], [4.012, 0.008, 9.905], [8.028, 0.01, 9.906], [8.027, 3.988, 9.906], [4.009, 3.986, 9.908], [2.005, 0.178, 11.388], [2.002, 3.82, 11.392], [6.019, 4.019, 11.444], [6.019, 8.002, 11.444], [6.019, 6.009, 13.152], [2.003, 1.995, 13.176], [6.017, 1.995, 13.19], [4.009, 0.038, 13.296], [4.011, 3.948, 13.296], [8.027, 0.039, 13.298], [8.025, 3.945, 13.299], [2.008, 6.007, 13.656], [6.019, 8.013, 15.119], [6.018, 4.005, 15.12], [4.062, 6.007, 15.134], [7.978, 6.007, 15.133], [4.017, 1.993, 15.176], [8.026, 1.992, 15.178], [2.004, 0.049, 15.186], [2.004, 3.938, 15.186], [4.019, 4.008, 17.16], [4.02, 8.012, 17.16], [8.014, 4.009, 17.159], [8.013, 8.011, 17.16], [6.017, 6.008, 17.134], [6.017, 1.993, 17.126], [2.003, 6.008, 17.088], [2.002, 1.993, 17.149], [6.018, 4.0, 19.102], [6.018, 8.018, 19.103], [2.003, 4.005, 19.095], [2.003, 8.013, 19.095], [4.008, 6.009, 19.092], [4.013, 1.995, 19.095], [8.031, 6.009, 19.092], [8.026, 1.995, 19.095], [4.006, 4.004, 21.037], [4.006, 8.018, 21.037], [8.025, 4.004, 21.037], [8.025, 8.018, 21.037], [6.017, 6.008, 21.065], [6.017, 1.993, 21.069], [2.002, 6.008, 21.065], [2.002, 1.994, 21.065]]}, "structure_relaxed_in_r2scan": {"lattice_angstrom": [[8.029, 0.0, 0.0], [0.0, 8.029, 0.0], [-2.01, 1.999, 38.055]], "species": ["Ir", "Ir", "Ir", "Ir", "Ir", "Ir", "Ir", "Ir", "Zr", "Zr", "Zr", "Zr", "Ir", "Ir", "Ir", "Ir", "As", "As", "As", "As", "Al", "Al", "Al", "Al", "As", "As", "As", "As", "Ga", "Ga", "Ga", "Ga", "As", "As", "As", "As", "Al", "Al", "Al", "Al", "As", "As", "As", "As", "Ga", "Ga", "Ga", "Ga", "As", "As", "As", "As", "Al", "Al", "Al", "Al", "As", "As", "As", "As", "Ga", "Ga", "Ga", "Ga", "As", "As", "As", "As", "Al", "Al", "Al", "Al", "As", "As", "As", "As", "Ga", "Ga", "Ga", "Ga", "As", "As", "As", "As", "Ir", "Ir", "Ir", "Zr", "Zr", "Zr", "Zr", "Ga", "Ir", "Ir", "Ir", "Ir", "Ir", "Ir", "Ir", "Ir", "Zr", "Zr", "Zr", "Zr", "Ir", "Ir", "Ir", "Ir", "Ir", "Ir", "Ir", "Ir", "Ir", "Ir", "Ir", "Ir", "Zr", "Zr", "Zr", "Zr", "Ir", "Ir", "Ir", "Ir"], "cartesian_positions_angstrom": [[0.001, 6.018, -15.069], [4.016, 2.004, -15.073], [4.016, 6.027, -15.073], [0.001, 2.013, -15.069], [6.025, 4.016, -15.067], [2.006, 4.016, -15.067], [6.021, 0.001, -15.063], [2.01, 8.03, -15.063], [2.01, 6.022, -13.263], [2.01, 2.009, -13.263], [6.021, 6.022, -13.263], [6.021, 2.009, -13.263], [0.001, 4.016, -13.124], [4.016, 8.03, -13.121], [0.001, 0.001, -13.13], [4.016, 4.016, -13.127], [2.001, 8.03, -11.39], [2.012, 4.015, -11.391], [6.019, 4.015, -11.391], [6.03, 8.03, -11.39], [6.022, 2.007, -9.926], [2.008, 2.007, -9.926], [6.022, 6.024, -9.926], [2.008, 6.024, -9.926], [0.0, 2.008, -8.522], [4.015, 2.007, -8.523], [0.0, 6.022, -8.523], [4.015, 6.023, -8.523], [0.0, 8.03, -7.098], [0.0, 4.015, -7.097], [4.015, 8.03, -7.098], [4.015, 4.015, -7.099], [6.022, 0.0, -5.675], [6.022, 4.015, -5.675], [2.007, 0.0, -5.675], [2.008, 4.015, -5.675], [6.022, 6.022, -4.256], [6.022, 2.007, -4.256], [2.007, 6.022, -4.256], [2.007, 2.007, -4.256], [0.0, 6.022, -2.844], [0.0, 2.007, -2.844], [4.015, 6.022, -2.844], [4.015, 2.007, -2.844], [0.0, 0.0, -1.422], [0.0, 4.015, -1.422], [4.015, 0.0, -1.422], [4.015, 4.015, -1.422], [6.022, 0.0, 0.0], [6.022, 4.015, 0.0], [2.007, 0.0, 0.0], [2.007, 4.015, 0.0], [6.022, 6.022, 1.411], [6.022, 2.007, 1.411], [2.007, 6.022, 1.411], [2.007, 2.007, 1.411], [0.0, 6.022, 2.822], [0.0, 2.007, 2.822], [4.015, 6.022, 2.822], [4.015, 2.007, 2.822], [0.0, 0.0, 4.245], [0.0, 4.015, 4.245], [4.015, 0.0, 4.245], [4.015, 4.015, 4.245], [6.022, -0.017, 5.666], [6.022, 4.029, 5.666], [2.007, -0.003, 5.677], [2.007, 4.015, 5.677], [6.022, 2.006, 7.05], [2.007, 2.006, 7.097], [2.007, 6.02, 7.103], [6.022, 6.02, 7.115], [8.004, 2.005, 8.487], [4.04, 2.005, 8.486], [0.005, 6.02, 8.54], [4.009, 6.02, 8.54], [4.016, 0.022, 9.926], [8.027, 0.021, 9.926], [8.027, 3.988, 9.926], [4.016, 3.988, 9.926], [2.006, 0.182, 11.364], [2.006, 3.825, 11.365], [6.021, 4.013, 11.421], [6.021, 8.021, 11.421], [6.021, 6.016, 13.116], [2.006, 2.001, 13.167], [6.021, 2.001, 13.145], [4.006, 0.028, 13.296], [4.006, 3.974, 13.297], [8.036, 0.027, 13.296], [8.036, 3.974, 13.297], [2.006, 6.015, 13.696], [6.021, 8.021, 15.087], [6.021, 4.01, 15.087], [4.06, 6.015, 15.13], [7.982, 6.015, 15.13], [4.023, 2.0, 15.12], [8.018, 2.001, 15.12], [2.006, 0.061, 15.165], [2.006, 3.94, 15.165], [4.026, 4.005, 17.135], [4.026, 8.025, 17.135], [8.016, 4.005, 17.135], [8.016, 8.025, 17.135], [6.021, 6.015, 17.119], [6.021, 2.0, 17.09], [2.006, 6.015, 17.061], [2.006, 2.0, 17.125], [6.021, 4.005, 19.057], [6.021, 8.025, 19.057], [2.006, 4.013, 19.058], [2.006, 8.016, 19.059], [4.002, 6.015, 19.065], [4.017, 2.0, 19.069], [8.039, 6.015, 19.065], [8.024, 2.0, 19.069], [4.014, 4.006, 21.001], [4.014, 8.024, 21.001], [8.028, 4.006, 21.001], [8.028, 8.024, 21.001], [6.021, 6.015, 20.989], [6.021, 2.0, 21.001], [2.006, 6.015, 20.998], [2.006, 2.0, 20.984]]}}], "notes_on_the_results": {"notes": ["in cell 1 the two interfaces together are rich in the semiconductor's anions, as the search could choose among a face's endings and add atoms; a real contact with fewer to draw on could have another barrier", "the search could add or remove atoms at the chemical potentials given, as if from a reservoir, and the interface energy includes what that gained; had the two crystals been their only source, with pure elements left over or the alloy's proportions shifted, the same cells would give 1.11 J/m², or less if those elements reacted in turn", "along (001) this ordered alloy is a stack of pure planes, and the search tried only three of each face's four endings, so which parent compound's layer meets the contact, and a surplus of up to a plane, may come from that limit or from only a slight preference"]}, "run_times": ["structure search with the learned potential PET-MAD, 3 runs (113 to 157 atoms): 787 to 1,194 s each on 16 vCPUs (AMD EPYC).", "r²SCAN relaxation in our DFT code (124 atoms): 257 s on 16 vCPUs (AMD EPYC).", "r²SCAN single point in our DFT code (124 atoms): 795 s on 16 vCPUs (AMD EPYC)."]}